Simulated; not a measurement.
{"material": "amorphous SiO₂/largely crystalline HfO₂ with an oxide layer of 50% Lu and 50% Sr", "family": "dipole layers between amorphous silica and largely crystalline hafnia", "design": {"dopant": "Sr", "codopant": "Lu", "share": 50}, "added_cations_1e14_per_cm2": {"Lu": 3.63, "Sr": 3.63}, "method": "Learned potentials made this structure. NEP89 quenched the two films, and PET-MAD relaxed them, and then, with every mass set to 25 u, melted the middle of the stack at 5000 K, held it at 3200 K for 4.5 ps, cooled it to 1400 K in 9 ps and then to 100 K, and relaxed it. r²SCAN at 500 eV (PAW, Γ point, dipole correction) then relaxed it for up to 12 steps, towards 0.12 eV/Å. Atoms tagged 0 stayed where the potentials put them, and those tagged 2 moved as one body. The undoped stacks' and crystalline oxides' values were calculated beforehand in the DFT code, with the same PAW files. A threshold shift is the vacuum step of a blank, which is the same stack with a layer of HfO₂, less this stack's.", "check_against_measurements": "This method missed its check: for six elements, differences between mean shifts were 0.32 V off, where 0.25 was allowed and predicting no change gives 0.44. That supports a large change's direction, and not its size. The other quantities are unchecked. No measured shift was compared for Lu. Measured with Sr alone, in other stacks: the most negative of five caps of unknown dose (Kirsch et al., Applied Physics Letters, 2008), whose shifts were 0.25 to 0.6 V in size (Sivasubramani et al., VLSI Symposium 2007).", "limits": "There is no silicon channel, gate metal or fixed charge, and the layer was put at the interface by hand. The potentials have no explicit long-range electrostatics. PET-MAD's energies favour large dipoles more than r²SCAN's do, so it probably exaggerates differences between layers. The slab's free faces can set its gap. The melt's height is fixed by an assumed volume for each oxide, which the added thickness mostly repeats.", "note": "This is one small glass. Its step scatters from glass to glass by 0.6 to 1.2 V, depending on the layer, so only the mean of many is a prediction. A state's shares are as the DFT code divides it among the atoms, and another division would give other shares.", "zero_of_the_shifts": "The blank only adds HfO₂ to HfO₂, which should shift nothing, yet its vacuum step lies 0.26 ± 0.05 V from that of the stack with no layer, for an unknown cause. So the zero of these shifts is unsure by about that much, and those from the blank were mostly more negative than the measured ones.", "threshold_shift_of_all_cells_V": {"mean": -0.801, "standard_error": 0.08, "cells": 128, "mean_from_the_stack_with_no_layer": -0.537}, "r2SCAN": {"vacuum_step_hafnia_less_silica_eV": -1.492, "slab_gap_eV": 4.137, "highest_filled_state_shares": {"Si": 0.02, "O": 0.93, "Hf": 0.01, "Lu": 0.03, "Sr": 0.01}, "lowest_empty_state_shares": {"Si": 0.01, "O": 0.45, "Hf": 0.49, "Lu": 0.04, "Sr": 0.01}, "threshold_shift_V": 0.019, "largest_force_left_eV_per_angstrom": 0.989, "dopants": {"Lu": {"effective_coordination_number": 4.63, "oxygen_bond_angstrom": 2.158, "share_of_its_oxygens_on_Si": 0.5, "share_of_its_oxygens_on_Hf": 0.44}, "Sr": {"effective_coordination_number": 4.83, "oxygen_bond_angstrom": 2.456, "share_of_its_oxygens_on_Si": 0.69, "share_of_its_oxygens_on_Hf": 0.31}}, "Si_O_Si_bridges": 41, "oxygens_on_one_Si": 15, "O_O_bonds": 0}, "structure_from_the_learned_potentials": {"cell_angstrom": [10.5, 10.5, 29.0], "elements": "Si Si O O O O O Si O O Si O O O Si O O O Si O O Si Si O O O O Si O O O O Si O Si O Si O Si O O O O O Si O Si Si Si O O Si Si O O O O O O Si O O O O O Si O Si Si O Si O O O O Hf O Hf Hf Hf O O O O O O Hf Hf Hf O O O Hf Hf Hf O O O O O Hf O O O O Hf Hf O O Hf O Hf O O O Hf Hf O O O Hf Hf O O Hf O Hf Hf O Hf O Hf O O O O O O O O O O O O O O Lu Sr O O O O Lu O O Lu Lu Sr O Sr Sr O", "tags": "000111010100000011001001000110110001111011011111100000000101101100010110222122122112112112122112112122221111222212121212121111222122111111112222111111111111111111", "positions_angstrom": [[7.484, 8.54, 6.239], [7.099, 0.85, 6.228], [1.597, 6.34, 5.897], [0.52, 0.149, 15.709], [6.445, 6.534, 12.182], [5.643, 1.249, 11.746], [4.735, 9.194, 8.906], [9.34, 9.276, 10.652], [6.748, 2.186, 5.362], [10.412, 9.812, 11.656], [2.865, 2.581, 6.364], [6.34, 3.605, 7.472], [8.898, 7.745, 6.286], [1.711, 3.65, 5.928], [1.023, 4.974, 6.539], [5.766, 0.5, 7.128], [4.081, 6.1, 10.865], [9.398, 7.603, 10.562], [5.43, 6.338, 6.003], [4.28, 2.982, 5.724], [8.848, 3.876, 12.979], [6.027, 9.98, 8.378], [9.657, 0.68, 8.058], [9.464, 1.409, 13.811], [5.428, 6.012, 7.618], [2.886, 7.628, 7.854], [1.308, 4.886, 8.141], [5.599, 5.561, 11.196], [2.819, 8.483, 10.307], [9.919, 5.189, 6.347], [6.609, 0.506, 9.486], [1.339, 6.435, 10.621], [6.574, 5.019, 8.255], [10.076, 2.051, 8.852], [5.82, 3.424, 5.931], [1.583, 3.138, 10.086], [2.08, 0.502, 15.452], [5.752, 4.135, 12.063], [2.751, 7.054, 11.188], [6.456, 7.503, 5.573], [2.819, 0.915, 10.408], [9.949, 4.831, 9.85], [7.07, 8.876, 7.788], [6.5, 4.428, 17.948], [6.702, 2.842, 15.337], [6.38, 5.112, 9.836], [8.4, 2.35, 13.037], [4.832, 2.774, 11.883], [7.049, 0.715, 11.011], [3.097, 2.569, 7.964], [2.08, 8.963, 5.768], [1.762, 10.338, 6.598], [2.645, 7.499, 6.249], [8.332, 1.097, 7.248], [2.472, 10.2, 8.042], [7.482, 9.965, 5.428], [10.321, 6.966, 8.298], [2.84, 7.492, 12.717], [4.007, 6.961, 5.56], [10.395, 6.47, 9.864], [3.839, 2.808, 13.145], [2.395, 1.121, 5.844], [9.402, 10.015, 9.178], [4.22, 3.046, 10.382], [0.201, 0.15, 6.928], [9.241, 6.435, 7.176], [7.943, 5.784, 7.868], [0.41, 3.7, 9.123], [3.154, 8.936, 8.776], [7.762, 9.724, 11.305], [2.97, 2.302, 9.626], [5.884, 4.93, 5.275], [5.498, 4.084, 21.708], [5.5, 7.584, 21.702], [8.025, 0.591, 21.902], [0.068, 7.516, 19.489], [8.023, 7.589, 21.899], [4.241, 0.584, 23.285], [5.446, 0.501, 19.608], [9.491, 4.087, 23.297], [2.771, 7.581, 21.892], [6.744, 9.354, 20.074], [1.262, 0.554, 18.221], [0.251, 0.597, 21.704], [5.344, 2.074, 15.831], [9.086, 7.708, 17.772], [4.243, 4.082, 23.291], [9.124, 0.822, 15.85], [2.775, 9.547, 18.452], [5.531, 2.336, 23.665], [9.058, 0.381, 17.858], [0.247, 4.084, 21.714], [9.491, 7.587, 23.286], [2.666, 5.742, 18.103], [0.009, 4.094, 19.649], [3.092, 2.33, 23.72], [9.385, 9.281, 19.787], [8.997, 5.154, 16.893], [0.283, 9.339, 23.648], [9.423, 2.456, 19.583], [1.66, 9.335, 22.181], [0.249, 7.583, 21.704], [2.775, 0.587, 21.895], [3.092, 9.332, 23.706], [6.619, 5.869, 20.093], [10.284, 0.663, 19.56], [5.407, 4.166, 19.517], [3.792, 3.712, 18.326], [8.342, 5.842, 23.719], [9.495, 0.588, 23.289], [5.502, 0.594, 21.706], [1.656, 2.334, 22.194], [6.153, 4.349, 15.029], [5.531, 9.335, 23.653], [9.33, 5.779, 19.621], [6.907, 5.837, 22.191], [2.325, 2.363, 18.183], [8.023, 4.088, 21.911], [1.197, 4.112, 18.0], [3.093, 5.837, 23.717], [5.174, 7.552, 19.55], [6.91, 9.339, 22.189], [1.474, 2.423, 20.061], [4.186, 9.323, 19.884], [7.888, 9.273, 18.337], [6.228, 2.323, 20.004], [4.24, 7.582, 23.281], [1.655, 5.832, 22.193], [8.344, 9.338, 23.717], [7.777, 5.883, 18.261], [0.282, 5.839, 23.665], [6.907, 2.338, 22.196], [1.461, 9.08, 19.93], [3.101, 9.958, 16.305], [7.712, 9.986, 15.621], [4.112, 5.842, 19.597], [1.404, 5.869, 20.014], [1.098, 7.112, 17.696], [5.222, 9.146, 14.265], [6.559, 7.571, 18.056], [8.344, 2.337, 23.725], [5.531, 5.836, 23.657], [0.283, 2.334, 23.668], [2.772, 4.083, 21.908], [8.165, 1.788, 11.488], [6.203, 10.392, 17.852], [9.958, 6.686, 16.15], [3.501, 7.636, 15.078], [3.755, 0.934, 18.617], [8.665, 6.817, 14.478], [2.447, 2.045, 16.056], [3.657, 7.718, 17.959], [7.511, 5.309, 13.615], [6.974, 2.178, 13.832], [2.415, 0.386, 13.892], [5.489, 10.445, 15.87], [3.875, 3.559, 15.198], [7.479, 8.657, 13.535], [3.127, 5.38, 16.113], [0.925, 1.338, 12.121], [3.794, 9.897, 12.238], [8.039, 2.493, 16.141]]}, "structure_after_r2SCAN": {"cell_angstrom": [10.5, 10.5, 29.0], "elements": "Si Si O O O O O Si O O Si O O O Si O O O Si O O Si Si O O O O Si O O O O Si O Si O Si O Si O O O O O Si O Si Si Si O O Si Si O O O O O O Si O O O O O Si O Si Si O Si O O O O Hf O Hf Hf Hf O O O O O O Hf Hf Hf O O O Hf Hf Hf O O O O O Hf O O O O Hf Hf O O Hf O Hf O O O Hf Hf O O O Hf Hf O O Hf O Hf Hf O Hf O Hf O O O O O O O O O O O O O O Lu Sr O O O O Lu O O Lu Lu Sr O Sr Sr O", "tags": "000111010100000011001001000110110001111011011111100000000101101100010110222122122112112112122112112122221111222212121212121111222122111111112222111111111111111111", "positions_angstrom": [[7.484, 8.54, 6.239], [7.099, 0.85, 6.228], [1.597, 6.34, 5.897], [0.366, -0.438, 15.199], [6.304, 6.299, 12.242], [5.687, 1.144, 11.791], [4.735, 9.194, 8.906], [9.367, 9.24, 10.576], [6.748, 2.186, 5.362], [10.463, 9.748, 11.552], [2.865, 2.581, 6.364], [6.34, 3.605, 7.472], [8.898, 7.745, 6.286], [1.711, 3.65, 5.928], [1.023, 4.974, 6.539], [5.766, 0.5, 7.128], [4.027, 5.92, 10.76], [9.346, 7.558, 10.536], [5.43, 6.338, 6.003], [4.28, 2.982, 5.724], [9.0, 3.948, 12.808], [6.027, 9.98, 8.378], [9.657, 0.68, 8.058], [9.559, 1.439, 13.73], [5.428, 6.012, 7.618], [2.886, 7.628, 7.854], [1.308, 4.886, 8.141], [5.523, 5.377, 11.175], [2.809, 8.361, 10.258], [9.919, 5.189, 6.347], [6.597, 0.52, 9.486], [1.285, 6.339, 10.581], [6.574, 5.019, 8.255], [10.076, 2.051, 8.852], [5.82, 3.424, 5.931], [1.608, 3.104, 10.065], [1.94, -0.162, 15.045], [5.664, 3.952, 12.044], [2.721, 6.902, 11.096], [6.456, 7.503, 5.573], [2.837, 0.836, 10.328], [9.912, 4.783, 9.803], [7.07, 8.876, 7.788], [6.424, 3.466, 17.399], [6.639, 2.733, 15.599], [6.387, 5.035, 9.837], [8.524, 2.445, 13.011], [4.786, 2.586, 11.789], [7.093, 0.709, 11.003], [3.097, 2.569, 7.964], [2.08, 8.963, 5.768], [1.762, 10.338, 6.598], [2.645, 7.499, 6.249], [8.332, 1.097, 7.248], [2.472, 10.2, 8.042], [7.482, 9.965, 5.428], [10.321, 6.966, 8.298], [2.81, 7.285, 12.625], [4.007, 6.961, 5.56], [10.347, 6.417, 9.844], [3.659, 2.523, 12.925], [2.395, 1.121, 5.844], [9.405, 9.972, 9.109], [4.285, 2.923, 10.272], [0.201, 0.15, 6.928], [9.241, 6.435, 7.176], [7.943, 5.784, 7.868], [0.42, 3.676, 9.12], [3.154, 8.936, 8.776], [7.816, 9.72, 11.195], [2.973, 2.24, 9.582], [5.884, 4.93, 5.275], [5.256, 3.253, 21.202], [5.258, 6.754, 21.196], [7.783, -0.24, 21.397], [-0.16, 6.702, 19.016], [7.78, 6.758, 21.394], [3.999, -0.247, 22.78], [5.252, -0.321, 19.102], [9.249, 3.256, 22.792], [2.529, 6.75, 21.387], [6.502, 8.496, 19.58], [1.088, -0.195, 17.739], [0.009, -0.234, 21.198], [5.341, 1.695, 15.541], [8.905, 6.874, 17.314], [4.001, 3.251, 22.785], [9.038, 0.416, 15.482], [2.555, 8.768, 17.945], [5.289, 1.505, 23.16], [8.916, -0.539, 17.355], [0.005, 3.254, 21.209], [9.249, 6.756, 22.78], [2.424, 5.017, 17.673], [-0.209, 3.21, 19.155], [2.85, 1.499, 23.214], [9.136, 8.434, 19.374], [8.442, 4.573, 15.922], [0.041, 8.508, 23.143], [9.228, 1.571, 19.092], [1.418, 8.504, 21.675], [0.007, 6.752, 21.198], [2.533, -0.244, 21.389], [2.85, 8.501, 23.201], [6.42, 5.016, 19.518], [10.102, -0.218, 19.055], [5.231, 3.356, 18.998], [3.637, 2.99, 17.752], [8.1, 5.011, 23.213], [9.253, -0.243, 22.783], [5.26, -0.236, 21.2], [1.413, 1.504, 21.688], [5.77, 4.162, 15.123], [5.289, 8.504, 23.147], [9.12, 4.876, 18.917], [6.665, 5.006, 21.685], [2.173, 1.599, 17.73], [7.781, 3.257, 21.406], [0.97, 3.32, 17.518], [2.851, 5.006, 23.211], [4.955, 6.758, 19.048], [6.668, 8.508, 21.684], [1.285, 1.639, 19.59], [3.973, 8.533, 19.387], [7.719, 8.438, 17.904], [5.998, 1.517, 19.509], [3.998, 6.751, 22.775], [1.413, 5.001, 21.688], [8.102, 8.507, 23.212], [7.567, 5.132, 17.635], [0.04, 5.008, 23.159], [6.665, 1.507, 21.69], [1.198, 8.331, 19.44], [2.834, 9.196, 15.886], [7.593, 9.857, 14.846], [3.923, 5.03, 19.124], [1.154, 5.06, 19.537], [0.924, 6.459, 17.296], [5.188, 8.742, 13.937], [6.348, 6.766, 17.53], [8.101, 1.506, 23.219], [5.289, 5.005, 23.152], [0.041, 1.503, 23.162], [2.53, 3.252, 21.402], [8.159, 1.802, 11.509], [6.1, 9.611, 17.36], [9.887, 6.009, 15.594], [3.711, 7.017, 14.784], [3.588, 0.168, 18.144], [8.583, 6.64, 14.223], [2.33, 1.355, 15.7], [3.482, 6.929, 17.514], [7.348, 4.943, 13.705], [7.178, 2.602, 13.924], [2.408, -0.049, 13.539], [5.568, 10.108, 15.408], [3.758, 3.036, 15.009], [7.422, 8.252, 13.064], [2.747, 4.805, 15.705], [1.012, 1.246, 12.048], [3.913, 9.638, 12.046], [7.946, 1.877, 16.145]]}, "run_times": ["melt and quench of 2 cells with the learned potential PET-MAD, 64 runs (162 atoms): 1,963 to 6,374 s each on 4 vCPUs (AMD EPYC, Intel Xeon).", "r²SCAN relaxation, 128 runs (162 atoms): 132 to 959 s each on 16 vCPUs (AMD EPYC, Intel Xeon).", "HSE06 single point, 4 runs (162 atoms): 443 to 1,154 s each on 16 vCPUs (AMD EPYC, Intel Xeon)."]}